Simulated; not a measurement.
{"conductor": "Cu (fcc)", "grain_boundary": "asymmetric 52.2° boundary (3 -4 0)/(2 -11 10) (Σ75)", "guest": "O", "series": ["One O atom in each repeat of the asymmetric 52.2° boundary (3 -4 0)/(2 -11 10) (Σ75) of Cu (fcc)"], "method_of_the_energies": "Plane-wave PAW DFT in our DFT code, at 0 K, without vibrations or spin–orbit coupling. The periodic cell has 251 atoms, and two boundaries about 15 Å apart, which an inversion makes alike. r²SCAN relaxed its atoms (to 0.015 eV/Å, on a coarser mesh, and without the program's test for saddles) and its third vector. The energies are single points on a mesh of 20 k-points in the whole zone, in a single layer along the normal, with a Gaussian smearing of 0.15 eV extrapolated to none, and with the search for lower electronic states on. Those in PBEsol and RPBE are on r²SCAN's structures, scaled evenly to each method's own bulk volume. The plane waves fade out smoothly around 540 eV in r²SCAN, 510 eV in PBEsol and 510 eV in RPBE. The segregation energy is the cost of moving the guest to the boundary from the perfect crystal, so a negative one favours the boundary. In the perfect crystal the guest has the lowest of 3 forms that r²SCAN relaxed, in holes that a learned potential proposed or in an atom's place. That cell is fixed, and has 144 sites and 78 k-points. Any of the host's atoms that are gained or lost count at the bulk's energy. The clean boundary has the same cutoffs and k-points.", "method_of_the_resistance": "Landauer transmission at zero bias between two semi-infinite perfect crystals, from plane-wave PAW DFT in our DFT code, in r²SCAN, PBEsol and LAK (the meta-GGA of Lebeda, Aschebrock and Kümmel), all on one structure. The junction's potential comes from a slab of 379 atoms, with about 15 Å or more of each crystal, k-points that span 38 Å or more, a Gaussian smearing of 0.1 eV and no search for lower electronic states. Each crystal's potential comes from a bulk run of its own. The plane waves fade out smoothly around 540 eV in r²SCAN, 510 eV in PBEsol and 570 eV in LAK. The conductance per area, G, is averaged over the electrons' energies at 300 K, with the atoms at rest, and is summed over 62 inequivalent k-points in r²SCAN, on a fixed mesh of 12×10. With G₁ and G₂ the perfect crystals' ballistic conductances, the specific resistance is 1/G − (1/G₁ + 1/G₂)/2, a formula that takes the arriving electrons' directions to be randomised. 1 fΩ m² is 10⁻¹⁵ Ω m². The junction is one boundary of the periodic cell, cut midway to the next on each side, and not relaxed again. The program's second, refined self-consistent run was left out.", "structure_found_by": "The clean boundary is the lowest that r²SCAN relaxed after a search on learned potentials. The learned potential PET-MAD relaxed one O atom in each of 176 of the boundary's holes, which gave 96 unlike sites that lie within 4 Å of its plane and beside a disturbed atom. This series takes that potential's three lowest, and others spread evenly over its ranks. This one was number 2 from the lowest, and r²SCAN relaxed it, with no annealing. The guests repeat with the cell.", "tests": "For three lone O and C atoms at such boundaries in Ru and Cu, finer meshes at the boundary changed the segregation energy by at most 0.025 eV (2.5%). A finer sum over k-points, with 15 Å of each crystal in place of 11, changed the added resistance by at most 3% of itself. Thicker grains weren't tested with a guest. Without one, grains about 1.7 times as thick changed the resistance by 7% in MoSi2, by 4% in Cu and by under 2% in seven other conductors. On 15 ordered grain boundaries in 11 conductors, 25 Å of each crystal in the slab changed the resistance by at most 0.5%. As a second code, SIESTA with TBtrans repeated 21 of our smaller general boundaries and faults in PBEsol, on the same structures and by the same formula. Of those, 9 had guests, and all were drawn at random. Our DFT code's whole resistance differed from SIESTA's by a median 0.9%, and by at most 19%.", "lab_check": "We found no usable measurement of what a known amount of an impurity adds to a boundary's resistance. On elemental metals' clean boundaries this method missed its lab check, as in earlier studies, since real polycrystals resisted up to several times as much. These energies haven't been compared with measurements.", "geometry": {"chosen": "At random, from the boundaries with unlike planes on the two sides that fit a small periodic cell, are turned by over 15° and lie over 10° from a symmetric one, leaving out those near Σ3 to Σ11. It stands for a general boundary, but isn't a draw from a real film's.", "lower grain": {"plane": "(3 -4 0)", "along_x": "[4 3 1]"}, "upper grain": {"plane": "(2 -11 10)", "along_x": "[5 0 -1]"}, "disorientation_deg": 52.2, "that_smallest_equivalent_rotation's_axis_from_the_boundary's_normal_deg": 90, "sigma": 75, "largest_strain_of_either_grain_in_the_plane_percent": 0.0, "r²SCAN_lattice_constants_A": [3.576, 3.576, 3.576]}, "guests_per_nm2": 1.04, "segregation_energy_eV": {"r²SCAN": -1.16, "PBEsol": -1.19, "RPBE": -0.98}, "resistance": {"r²SCAN": {"specific_resistance_fOhm_m2": 0.305, "conductance_per_fOhm_m2": 0.8611, "perfect_crystal's_ballistic_conductance_per_fOhm_m2": 1.17, "percent_of_channels_reflected": 26.3, "percent_that_must_reflect_for_want_of_a_channel_at_the_same_wavevector_of_this_cell": 3.0, "change_in_the_resistance_on_every_other_k_point_percent": 0.5}, "PBEsol": {"specific_resistance_fOhm_m2": 0.302, "conductance_per_fOhm_m2": 0.8638, "perfect_crystal's_ballistic_conductance_per_fOhm_m2": 1.17, "percent_of_channels_reflected": 26.1, "percent_that_must_reflect_for_want_of_a_channel_at_the_same_wavevector_of_this_cell": 3.0, "change_in_the_resistance_on_every_other_k_point_percent": 0.5}, "LAK": {"specific_resistance_fOhm_m2": 0.312, "conductance_per_fOhm_m2": 0.8553, "perfect_crystal's_ballistic_conductance_per_fOhm_m2": 1.17, "percent_of_channels_reflected": 26.7, "percent_that_must_reflect_for_want_of_a_channel_at_the_same_wavevector_of_this_cell": 3.0, "change_in_the_resistance_on_every_other_k_point_percent": 0.2}}, "its_range_across_methods_as_percent_of_their_mean": 3.1, "resistivity_that_one_such_boundary_across_a_line_every_10_nm_would_add_uOhm_cm": {"r²SCAN": 3.05, "PBEsol": 3.02, "LAK": 3.12}, "the_clean_boundary": {"r²SCAN_energy_J_m2": 0.93, "specific_resistance_fOhm_m2": {"r²SCAN": 0.196, "PBEsol": 0.195, "LAK": 0.202}}, "added_resistance": {"fOhm_m2": {"r²SCAN": 0.109, "PBEsol": 0.107, "LAK": 0.11}, "as_percent_of_the_clean": {"r²SCAN": 55.8, "PBEsol": 54.9, "LAK": 54.5}, "agreement": "Every method has the resistance rise.", "fOhm_m2_on_every_other_k_point": {"r²SCAN": 0.108, "PBEsol": 0.106, "LAK": 0.109}}, "the_boundary": {"about": "In r²SCAN, against the perfect crystal with as many atoms. An atom is disturbed if its dozen or so nearest neighbours lie, as a root mean square, over 0.25 Å from their places on either side. Those counts, the distances and the holes are of the host's atoms alone. A guest's neighbours reach to 1.25 times its shortest bond to another element, allowing for the atoms' sizes.", "guests": [{"height_over_the_boundary's_plane_A": 0.2, "neighbours_A": [["Cu", 1.98], ["Cu", 2.01], ["Cu", 2.01], ["Cu", 2.02], ["Cu", 2.07]], "Voronoi_volume_A3": 9.4, "Bader_charge_e": -1.11}], "the_guest_in_the_bulk": {"sort": "an added atom", "neighbours_A": [["Cu", 1.96], ["Cu", 1.96], ["Cu", 1.97], ["Cu", 1.97], ["Cu", 1.97], ["Cu", 1.97]], "Voronoi_volume_A3": 7.6, "Bader_charge_e": -1.17}, "farthest_that_a_host_atom_moved_A": 0.47, "with_the_guests": {"repeat's_area_A2": 95.9, "excess_volume_A3_per_A2": 0.29, "disturbed_atoms_per_nm2": 38.6, "thickness_of_their_layer_A": 6.0, "change_in_pairs_within_3.05_A_per_nm2": {"Cu–Cu": -15.6}, "shortest_distances_A": {"Cu–Cu": {"here": 2.29, "in_the_bulk": 2.53}}, "roomiest_hole's_distance_to_its_atoms_A": {"here": 2.01, "in_the_bulk": 1.79}}, "clean": {"repeat's_area_A2": 95.9, "excess_volume_A3_per_A2": 0.21, "disturbed_atoms_per_nm2": 38.6, "thickness_of_their_layer_A": 5.9, "change_in_pairs_within_3.05_A_per_nm2": {"Cu–Cu": -10.4}, "shortest_distances_A": {"Cu–Cu": {"here": 2.29, "in_the_bulk": 2.53}}, "roomiest_hole's_distance_to_its_atoms_A": {"here": 2.0, "in_the_bulk": 1.79}}}, "structure": {"repeat_in_the_plane_A": [[9.1162, 0.0, 0.0], [2.1037, 10.5187, 0.0]], "lower_crystal": {"fills_the_heights_below_A": -0.179, "vectors_A": [[0.7012, 3.5062, 0.0], [-8.415, 3.5062, 0.0], [-2.4544, 0.4909, 0.3576]], "atoms_A": [["Cu", 0.0, 0.0, 0.0]]}, "atoms_between_A": [["Cu", 0.696, 3.501, -0.016], ["Cu", 0.0, 0.0, 0.0], ["Cu", 1.407, 7.018, 0.016], ["Cu", 8.06, 7.502, 0.354], ["Cu", 6.654, 0.49, 0.36], ["Cu", 7.362, 4.003, 0.368], ["Cu", 5.608, 7.991, 0.708], ["Cu", 4.205, 0.98, 0.714], ["Cu", 4.911, 4.491, 0.724], ["Cu", 2.451, 4.985, 1.054], ["Cu", 1.752, 1.466, 1.061], ["Cu", 3.156, 8.485, 1.075], ["Cu", 8.398, 1.961, 1.418], ["Cu", 9.12, 5.482, 1.435], ["Cu", 9.807, 8.975, 1.438], ["Cu", 5.957, 2.463, 1.794], ["Cu", 6.662, 5.97, 1.795], ["Cu", 7.35, 9.452, 1.796], ["Cu", 4.201, 6.458, 2.13], ["Cu", 3.51, 2.952, 2.151], ["Cu", 4.9, 9.942, 2.152], ["Cu", 1.041, 3.441, 2.449], ["Cu", 2.436, 10.438, 2.485], ["Cu", 1.753, 6.96, 2.52], ["Cu", 8.41, 7.433, 2.863], ["Cu", 7.721, 3.96, 2.865], ["Cu", 6.98, 0.402, 2.868], ["Cu", 4.541, 0.898, 3.205], ["Cu", 5.939, 7.91, 3.223], ["Cu", 5.273, 4.452, 3.249], ["Cu", 2.794, 4.926, 3.525], ["Cu", 2.1, 1.385, 3.547], ["Cu", 3.486, 8.407, 3.593], ["Cu", 8.725, 1.888, 3.873], ["Cu", 9.486, 5.439, 3.951], ["Cu", 10.141, 8.898, 3.952], ["Cu", 6.307, 2.421, 4.256], ["Cu", 7.665, 9.338, 4.32], ["Cu", 7.029, 5.938, 4.338], ["Cu", 4.517, 6.39, 4.635], ["Cu", 3.893, 2.897, 4.651], ["Cu", 5.221, 9.84, 4.679], ["Cu", 1.364, 3.354, 4.867], ["Cu", 2.761, 10.374, 4.956], ["Cu", 2.101, 6.9, 5.094], ["Cu", 8.078, 3.946, 5.361], ["Cu", 7.284, 0.315, 5.377], ["Cu", 8.78, 7.362, 5.408], ["Cu", 4.859, 0.827, 5.635], ["Cu", 6.19, 7.778, 5.802], ["Cu", 5.69, 4.491, 5.829], ["Cu", 3.072, 4.776, 5.954], ["Cu", 2.482, 1.338, 6.003], ["Cu", 3.779, 8.37, 6.192], ["Cu", 9.007, 1.811, 6.3], ["Cu", 10.449, 8.912, 6.48], ["Cu", 9.826, 5.379, 6.523], ["Cu", 6.612, 2.34, 6.645], ["Cu", 7.904, 9.162, 6.789], ["Cu", 4.534, 6.244, 7.117], ["Cu", 7.544, 6.153, 7.158], ["Cu", 1.562, 3.166, 7.229], ["Cu", 5.485, 9.836, 7.248], ["Cu", 4.307, 3.009, 7.266], ["Cu", 3.104, 10.418, 7.366], ["Cu", 2.251, 7.049, 7.754], ["Cu", 8.224, 3.775, 7.811], ["Cu", 5.241, 0.743, 7.97], ["Cu", 7.894, 0.685, 8.136], ["Cu", 5.929, 7.705, 8.358], ["Cu", 2.752, 4.767, 8.359], ["Cu", 2.888, 1.491, 8.507], ["Cu", 5.982, 4.941, 8.559], ["O", 8.649, 9.766, 8.559], ["Cu", 9.17, 7.857, 8.579], ["Cu", 9.561, 5.529, 9.0], ["Cu", 6.372, 2.598, 9.016], ["Cu", 3.682, 8.724, 9.095], ["Cu", 0.84, 3.103, 9.457], ["Cu", 0.968, 0.642, 9.569], ["Cu", 4.082, 6.294, 9.57], ["Cu", 7.154, 9.299, 9.812], ["Cu", 4.263, 3.624, 9.816], ["Cu", 7.454, 6.614, 9.909], ["Cu", 4.649, 1.242, 10.169], ["Cu", 10.498, 9.639, 10.24], ["Cu", 7.805, 4.181, 10.249], ["Cu", 1.851, 7.192, 10.299], ["Cu", 8.119, 1.708, 10.456], ["Cu", 2.215, 4.731, 10.741], ["Cu", 4.993, 10.23, 10.772], ["Cu", 5.438, 7.804, 10.87], ["Cu", 2.521, 2.196, 10.946], ["Cu", 5.703, 5.231, 11.125], ["Cu", 8.842, 8.193, 11.336], ["Cu", 6.434, 0.24, 11.442], ["Cu", 6.056, 2.772, 11.446], ["Cu", 9.215, 5.747, 11.555], ["Cu", 3.235, 8.761, 11.732], ["Cu", 9.544, 3.267, 11.875], ["Cu", 0.761, 0.741, 11.943], ["Cu", 3.623, 6.299, 12.025], ["Cu", 3.932, 3.783, 12.313], ["Cu", 6.769, 9.31, 12.334], ["Cu", 7.107, 6.782, 12.473], ["Cu", 4.283, 1.28, 12.501], ["Cu", 7.454, 4.314, 12.763], ["Cu", 10.264, 9.763, 12.823], ["Cu", 1.508, 7.294, 12.901], ["Cu", 7.8, 1.793, 12.933], ["Cu", 1.841, 4.821, 13.211], ["Cu", 4.636, 10.306, 13.337], ["Cu", 5.006, 7.829, 13.386], ["Cu", 2.171, 2.313, 13.414], ["Cu", 5.346, 5.33, 13.646], ["Cu", 8.511, 8.331, 13.866], ["Cu", 5.693, 2.84, 13.897], ["Cu", 6.06, 0.321, 13.902], ["Cu", 8.86, 5.848, 14.094], ["Cu", 2.908, 8.847, 14.33], ["Cu", 9.196, 3.353, 14.352], ["Cu", 0.436, 0.838, 14.405], ["Cu", 3.251, 6.36, 14.538], ["Cu", 3.581, 3.866, 14.813], ["Cu", 6.397, 9.373, 14.836], ["Cu", 3.928, 1.371, 14.926], ["Cu", 6.754, 6.872, 14.987]], "upper_crystal": {"fills_the_heights_above_A": 15.126, "vectors_A": [[9.1162, 0.0, 0.0], [2.1037, 10.5187, 0.0], [0.3506, -2.5011, 0.1192]], "atoms_A": [["Cu", 6.75, 6.878, 15.066]]}}, "run_times": ["relaxations of the guest in the boundary's holes, on the learned potential PET-MAD (251 atoms): 1,063 s on 32 vCPUs (AMD EPYC).", "r²SCAN relaxation of the boundary with its guest, in our DFT code (251 atoms): 20 s on one H100.", "r²SCAN single points of the grains' perfect crystals, in our DFT code, 2 runs (1 atoms): 8 to 14 s each on one H200.", "r²SCAN relaxation of the clean boundary, in our DFT code (249 atoms): 11 s on one H200.", "relaxations of the guest in the perfect crystal's holes, on the learned potential PET-MAD (145 atoms): 118 s on 16 vCPUs (AMD EPYC).", "r²SCAN relaxation of the guest in the perfect crystal, in our DFT code, 3 runs (144 to 145 atoms): 145 to 305 s each on 16 vCPUs (AMD EPYC).", "r²SCAN single point of the perfect supercell, in our DFT code (144 atoms): 45 s on 16 vCPUs (AMD EPYC).", "r²SCAN single point of the guest in the perfect crystal, in our DFT code (145 atoms): 108 s on one H200.", "r²SCAN single point of the perfect supercell, in our DFT code (144 atoms): 127 s on one H200.", "PBEsol relaxation of the bulk, in our DFT code (1 atoms): 6 s on 16 vCPUs (AMD EPYC).", "PBEsol single point of the guest in the perfect crystal, in our DFT code (145 atoms): 56 s on one H200.", "PBEsol single point of the perfect supercell, in our DFT code (144 atoms): 35 s on one H200.", "RPBE relaxation of the bulk, in our DFT code (1 atoms): 6 s on 16 vCPUs (AMD EPYC).", "RPBE single point of the guest in the perfect crystal, in our DFT code (145 atoms): 69 s on one H200.", "RPBE single point of the perfect supercell, in our DFT code (144 atoms): 41 s on one H200.", "r²SCAN single point of the bicrystal with its guests, in our DFT code (251 atoms): 88 s on one H200.", "PBEsol single point of the bicrystal with its guests, in our DFT code (251 atoms): 40 s on one H100.", "PBEsol single points of the grains' perfect crystals, in our DFT code (1 atoms): 14 s on one H200.", "RPBE single point of the bicrystal with its guests, in our DFT code (251 atoms): 44 s on one H100.", "RPBE single points of the grains' perfect crystals, in our DFT code (1 atoms): 12 s on one H200.", "r²SCAN single point of the bicrystal, in our DFT code (249 atoms): 128 s on one H200.", "PBEsol single point of the bicrystal, in our DFT code (249 atoms): 43 s on one H200.", "RPBE single point of the bicrystal, in our DFT code (249 atoms): 45 s on one H200.", "r²SCAN transmission in our DFT code, 2 runs (378 to 379 atoms): 236 to 239 s each on one H200.", "PBEsol transmission in our DFT code, 2 runs (378 to 379 atoms): 215 to 226 s each on one H200.", "LAK transmission in our DFT code, 2 runs (378 to 379 atoms): 264 to 270 s each on one H200.", "r²SCAN relaxation of the boundary with its guests taken out again, in our DFT code (249 atoms): 19 s on one H200."]}